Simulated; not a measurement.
{"formula": "Na2Cu2PuTe4", "space_group": "C2/m", "property": "altermagnetism and spin splitting", "method": {"name": "r²SCAN+rVV10", "program": "dft", "known_error": "Its classing of a given order agreed with a second analysis for all 137 antiferromagnets in our tests, so it is as sure as the calculated order and structure."}, "notes": ["These values belong to the calculated collinear order, which may well not be the real one, and another order would have others.", "The values leave out spin–orbit coupling.", "The remaining notes are on the crystal's structure and ground state.", "A partly filled 5f shell has several states in r²SCAN, and a calculation can end in one that is up to 0.1 eV per atom above the lowest, with another gap and another ranking of the magnetic orders. In our tests, r²SCAN's volumes for metals with moments on plutonium ran from 6% too small to 10% too large.", "The moments on plutonium are the spins alone, without the orbital moment, which opposes the spin and is usually as large or larger. The real moments on plutonium, and their order, may be quite different, and in many such metals they vanish. With five 5f electrons plutonium's real moment is about 1 μB at most, and with six it is zero, so a larger spin here doesn't mean a larger real moment.", "DFT can miss strong correlation in the 5f bands of plutonium, so the real states at the Fermi level may be quite different.", "r²SCAN+rVV10 can give a metal moments that are too large, or that the real one lacks, and can choose the wrong order."], "structure": {"cell": {"a": 15.51, "b": 4.183, "c": 8.055, "beta": 112.73}, "sites": [["Na", "4i", 0.1278, 0, 0.5555], ["Cu", "4i", 0.307, 0, -0.0026], ["Pu", "2a", 0, 0, 0], ["Te", "4i", 0.2137, 0, 0.2132], ["Te", "4i", 0.4792, 0, 0.2551]], "relaxed_in": "r²SCAN+rVV10", "starting_structure": "a calculated one from the Alexandria database"}, "values": {"is_altermagnet": false, "largest_spin_moment_within_a_sphere_μB": 4.72}, "ground_state": {"method": "r²SCAN+rVV10", "program": "dft", "energy_above_hull_meV_per_atom": 17, "magnetic_order": "antiferromagnetic"}, "notes_on_the_results": {"notes": ["In the calculated order, spins are parallel out to 8.03 Å, and opposed in all of the Pu–Pu pairs at 8.05 Å and in none at 8.37 Å. The real crystal's pattern can be another.", "It isn't an altermagnet, since a translation takes one spin's atoms to the other's, which makes the two spins' bands the same at every k-point. None of the orders that were searched is one."]}}